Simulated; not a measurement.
{"formula": "Y5Co2Pt", "space_group": "I4/mcm", "property": "Bader charges", "method": {"name": "r²SCAN, with Bader's analysis of the density", "program": "our DFT code", "known_error": "In our tests on over 100 crystals, our DFT code's and VASP's mean charges of an element differed by 0.01 e in the median, and by about 0.3 e at most, in perchlorates, where our DFT code's match a calculation with all the electrons."}, "notes": ["Sites are numbered by element in the order of the structure's list, and are given only where an element's atoms differ by 0.05 e or more.", "A Bader charge is not an oxidation state: in a salt it's usually smaller, and in an alloy it also counts how the atoms share the space.", "Our own script averages the atoms' charges, and gives any maximum of the density on a bond between two like atoms of a non-metal or metalloid to those atoms.", "Electrons between the atoms, as in an electride, count as an atom's unless the density has a maximum there.", "The values leave out spin–orbit coupling.", "The remaining notes are on the crystal's structure and ground state.", "r²SCAN puts the magnetic metals Cr, Fe and Co too low in energy beside many of their compounds, so one that has been made can seem unstable, most of all where that element is among its competing phases.", "r²SCAN can give a metal moments that are too large, or that the real one lacks, and can choose the wrong order."], "caution": "The crystal's structure or ground state is in some doubt; see the notes after the results.", "values": {"mean_charges_e": {"Y": 1.37, "Co": -1.91, "Pt": -3.02}, "charges_of_unlike_sites_e": {"Y1": 1.25, "Y2": 1.4}, "mean_basin_volumes_Å3": {"Y": 18.5, "Co": 26.0, "Pt": 41.4}}, "structure": {"cell": {"a": 7.138, "c": 14.584}, "sites": [["Y", "4c", 0, 0, 0], ["Y", "16l", 0.1773, 0.6773, 0.1424], ["Co", "8h", 0.3919, 0.8919, 0], ["Pt", "4a", 0, 0, 0.25]], "relaxed_in": "r²SCAN", "starting_structure": "a calculated one from the Alexandria database"}, "ground_state": {"method": "r²SCAN", "program": "our DFT code", "energy_above_hull_meV_per_atom": 40, "magnetic_order": "antiferromagnetic"}, "notes_on_the_results": {"notes": ["The remaining notes are on the crystal's structure and ground state.", "In its magnetic order, a distortion strains the crystal by up to 1.0%, which is averaged out in the structure that is given."]}, "run_times": {"this_property": ["Our DFT code, r²SCAN single point with Bader charges (32 atoms, 128 k-points, spin-polarised): 4.8 min on 16 vCPUs (AMD EPYC)."]}}